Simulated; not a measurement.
{"formula": "K2PtS2", "space_group": "Immm", "property": "band gap under pressure", "method": {"name": "r²SCAN, from cells of slightly less and more volume with the shape and atoms relaxed, at 0 K", "program": "our DFT code", "known_error": "In our tests of r²SCAN on nine mostly stiff crystals without moments, the gap's dE/d ln V was on average 1.0 eV from the measured one and its dE/dP 7 meV per GPa, though a soft crystal's error per GPa can be many times that."}, "notes": ["The slopes leave out spin–orbit coupling, which can change them.", "The remaining notes are on the crystal's structure and ground state.", "The gap in r²SCAN is typically 20 to 30% too narrow, by our tests."], "caution": "Some of these results are doubtful; see the notes after them.", "structure": {"cell": {"a": 3.617, "b": 7.106, "c": 9.402}, "sites": [["K", "4i", 0, 0, 0.3069], ["Pt", "2b", 0, 0.5, 0.5], ["S", "4g", 0, 0.2163, 0]], "relaxed_in": "r²SCAN", "starting_structure": "a measured one from the Crystallography Open Database"}, "values": {"gap_slope_with_pressure_meV_per_GPa": 21.5, "gap_slope_with_log_volume_eV": -0.81, "least_direct_gap_slope_with_log_volume_eV": -1.21, "hydrostatic_bulk_modulus_GPa": 37.5}, "ground_state": {"method": "r²SCAN", "program": "our DFT code", "energy_above_hull_meV_per_atom": 0, "band_gap_eV": 1.49, "band_gap_with_spin_orbit_eV": 1.49, "magnetic_order": "none"}, "notes_on_the_results": {"notes": ["With 2% less and more volume (steps of 0.02 in ln V), and the shape and atoms relaxed, the pressure changes by +0.78 and −0.71 GPa, which is a bulk modulus of 37.5 GPa. Each 1% of volume changes a by 0.13%, b by 0.42% and c by 0.45%.", "The r²SCAN gap changes by +14 meV when squeezed and by −18 meV when stretched, so dE/d ln V is −0.81 eV and dE/dP is 21.5 meV per GPa.", "The least direct gap changes by +24 meV when squeezed and by −24 meV when stretched, so its dE/d ln V is −1.21 eV and its dE/dP is 32.2 meV per GPa.", "A slope of under 1 eV in the volume is within the method's error, so even its sign is unsure.", "The remaining notes are on the crystal's structure and ground state.", "An estimate puts this formula's other structure higher. It rests on a stored DFT result in VASP's r²SCAN+D3, shifted by a fit to the scale of our DFT code's r²SCAN. Only the shift depends on a structure that a learned potential relaxed."]}, "run_times": {"this_property": ["Our DFT code, r²SCAN relaxation in a fixed cell, 6 runs (5 atoms, 320 k-points): from 12 s (1 step) to 18 s (4 steps) on 4 vCPUs (AMD EPYC), summing to 89 s.", "Our DFT code, r²SCAN single point with band energies, 3 runs (5 atoms, 80 k-points): from 8 s (bands at 48 k-points) to 9 s (bands at 61 k-points) on 4 vCPUs (AMD EPYC), summing to 25 s.", "Together these used 7.6 vCPU-minutes."]}}